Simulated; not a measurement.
{"formula": "BaMoO4", "space_group": "I4_1/a", "property": "barrier to an ion's migration", "of": {"ion": "Ba", "charge": 2, "mechanism": "interstitial", "path": "the easiest that leads in all three directions"}, "method": {"name": "r²SCAN in a supercell, on paths from nudged elastic bands in the learned potential PET-MAD", "program": "The DFT code, with UPET 0.3.1 and ASE 3.30 for the paths", "known_error": "For insulators' own interstitials we have compared only four barriers with measurements, and plain r²SCAN was 0.2 to 0.4 eV too low for F in three fluorites, and 0.06 for Ag in AgBr."}, "notes": ["The barrier is the least energy, above the lowest form of one isolated interstitial, at which the hops that were found join into one network in three directions. The energy to make the interstitial, its binding to other defects, and zero-point motion are left out.", "The supercell has 96 atoms and repeats every 11.2 Å, with the crystal's lattice held. The interstitial is made by adding Ba²⁺, against a uniform background charge, so no polaron goes with it.", "The potential's own values, the hops' lengths and the size corrections come from structures that the learned potential PET-MAD relaxed and DFT didn't. The potential was trained on r²SCAN, and has no notion of charge.", "Each energy has its own size correction, for the strain between the defect and its periodic copies, which the potential finds in a cell of 192 atoms.", "The ions may move in turn, so at the saddle the one that moves farthest needn't be in the bottleneck.", "Fixed settings of the search for hops, unless a run says otherwise: BFGS relaxes the defect's forms to 0.015 eV/Å or for 150 steps, whichever comes first. A band starts with 5 to 9 images between its ends, and has springs of 1 eV/Å² and the improved tangent. FIRE moves it to 0.3 eV/Å or for 25 steps, and then, with its top image climbing and looser limits for the others, to 0.04 eV/Å or for 80 steps. A band that passes a resting place is split there. A top image that hasn't settled is then moved on its own, by BFGS. A hop is given up if its ends relax to other places, if over 0.12 eV/Å is left on its top image, or if an atom jumps over 2.2 Å between images. In a larger cell BFGS relaxes each form and saddle to 0.01 eV/Å or for 110 steps, with a saddle kept from moving along its band. Any band still running 120 minutes into the search is stopped, and so is any relaxation at 180 minutes.", "Fixed settings of DFT's correction of a hop: it takes up to 10 quasi-Newton steps, which start from the potential's force constants and move no atom over 0.2 Å. They end once the next is predicted to change the energy by under 0.02 eV, or 0.06 after the last that is allowed, and that change is added. A saddle whose first forces reach 0.15 eV/Å (rms) is also tested by a step off it, if any step is left.", "The remaining notes are on the crystal's structure and ground state.", "In a wide-gap oxide of Ti, V, Nb, Ta, Mo or W, the gap in r²SCAN is typically 0 to 15% below the measured edge of absorption, by our tests."], "caution": "Some of these results are doubtful; see the notes after them.", "values": {"barrier_in_all_three_directions_eV": 0.88, "hops_calculated_in_DFT": [{"between": "two like interstitial sites", "atoms_move_by_Å": [3.18, 2.76], "saddle_above_the_lowest_form_eV": 0.88}, {"between": "two like interstitial sites", "length_Å": 4.05, "saddle_above_the_lowest_form_eV": 0.88}], "neighbours_of_the_ion_that_moves_farthest": {"at_the_limiting_saddle": "3 O at 2.38 to 2.63 Å, 3 more O at 2.80 to 3.18 Å and 2 Mo at 3.20 to 3.47 Å", "nearest_other_atom_there": "Ba at 3.17 Å"}, "size_correction_in_the_barrier_eV": 0.04, "by_the_learned_potential_alone": {"barrier_in_all_three_directions_eV": 0.82, "energies_along_the_limiting_hop_without_size_correction_eV": [0.02, 0.12, 0.33, 0.79, 0.68, 0.37, 0.25, 0.46, 0.22, 0.36, 0.03], "limiting_hop_bows_by_Å": 1.6}}, "structure": {"origin_choice": 2, "cell": {"a": 5.616, "c": 12.758}, "sites": [["Ba", "4a", 0, 0.25, 0.125], ["Mo", "4b", 0, 0.25, 0.625], ["O", "16f", 0.1208, 0.0177, 0.7025]], "relaxed_in": "r²SCAN", "starting_structure": "a measured one from the Crystallography Open Database"}, "ground_state": {"method": "r²SCAN", "program": "dft", "energy_above_hull_meV_per_atom": 0, "magnetic_order": "none"}, "notes_on_the_results": {"notes": ["As the potential relaxes it, without DFT, the interstitial is at (0.45, 0.24, 0.62), with 6 O at 2.45 to 2.67 Å, 1 more O at 3.02 Å and 3 Mo at 3.24 to 3.35 Å.", "The path passes a resting place that DFT didn't calculate, and that the potential, on a structure that it alone relaxed, puts within 0.22 eV of the lowest form. If DFT had it lower than that form, the barrier would be higher by the difference. For the interstitial, DFT's energy is that of a structure which the potential relaxed and DFT didn't, since DFT's forces on it were already small. As the potential relaxes it, the interstitial has equivalent places 0.5 Å apart, which the search counts as one. No saddle was sought for the step between them, so if the path needs that step, the barrier may be higher.", "In the potential, and before any correction for the cell's size, the limiting hop has a resting place on the way, 0.54 eV below the saddle.", "On the potential's interstitial and saddle, r²SCAN found forces of 0.08 eV/Å (rms). Relaxing the saddle in r²SCAN moved atoms by up to 0.06 Å. That took 1 step for the saddle.", "The easiest path, which crosses the crystal along a, or along a like direction in a separate row, takes 0.12 eV, by a calculation that rests partly on structures which only the potential relaxed.", "In the supercell the potential has 0.12 eV for the saddle that limits its own easiest path, and on the same structures, with no atom moved, a second potential, PET-OMat, has 0.12 eV.", "The search follows a limited number of forms and hops, and can miss a lower path. Of 13 candidate hops, 9 were followed to a saddle, and 3 of those proved to be several hops in a row.", "The remaining notes are on the crystal's structure and ground state.", "Learned potentials relaxed some other structures of this formula and put them higher, and DFT didn't calculate them, so one may still be lower."]}, "run_times": {"this_property": ["The learned potential PET-MAD, relaxations and nudged elastic bands for an interstitial's hops (97 atoms, at least 9 paths, minima and saddles relaxed again with 193 atoms): 84 min on 16 vCPUs (AMD EPYC).", "The learned potential PET-MAD, finite-difference Hessian to precondition DFT's steps, 3 runs (97 atoms): 80 s to 1.8 min each on 4 vCPUs, summing to 4.8 min.", "r²SCAN single point, 5 runs (97 atoms, 1 k-point, charged cell): 30 to 36 s each on 4 vCPUs (AMD EPYC), summing to 2.6 min.", "Together these used 23 vCPU-hours."]}}